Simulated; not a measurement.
{"formula": "BiSb3Te6", "space_group": "Cm", "property": "point defect", "of": {"defect": "Te on Bi's site"}, "method": {"name": "r²SCAN+rVV10 supercell at one k-point, searched from several starting structures in PBEsol, corrected for its size, and set against HSE06's band edges", "program": "VASP 6.6.1, with our DFT code for the band edges and the permittivity, and pydefect 0.10.1 for the correction", "known_error": "This sort of defect wasn't checked systematically, but donors' levels deeper than 0.1 eV were 0.4 eV from measured ones on average, and anion vacancies' 0.6 eV; formation energies were 0.5 eV off for Schottky and Frenkel pairs, nearly all in halides, and a like calculation of neutral oxygen vacancies was 0.8 eV off."}, "notes": ["The remaining notes are on the crystal's structure and ground state.", "The ground state's two gaps alone don't show whether spin–orbit coupling has inverted the bands.", "Without spin–orbit coupling, the gap in r²SCAN+rVV10 of a compound of Pb, Bi or Po can be far wider than the real one, as it is in PbTe and Bi₂Te₃.", "With spin–orbit coupling a gap in r²SCAN+rVV10 is usually too narrow, unless the bands are inverted, so it needn't be nearer the real one than the gap without."], "caution": "Some of these results are doubtful; see the notes after them.", "structure": {"cell": {"a": 20.88, "b": 4.313, "c": 7.473, "beta": 96.87}, "sites": [["Bi", "2a", 0, 0, 0], ["Sb", "2a", 0.1931, 0, 0.3981], ["Sb", "2a", 0.4961, 0, 0.5022], ["Sb", "2a", 0.6881, 0, 0.8981], ["Te", "2a", 0.095, 0, 0.6962], ["Te", "2a", 0.2715, 0, 0.0896], ["Te", "2a", 0.4147, 0, 0.7988], ["Te", "2a", 0.5965, 0, 0.2028], ["Te", "2a", 0.7718, 0, 0.5937], ["Te", "2a", 0.9153, 0, 0.3132]], "relaxed_in": "r²SCAN+rVV10", "starting_structure": "a calculated one from the Alexandria database"}, "values": {"host_band_gap_eV": 0.52, "stable_charges": [1, 0], "transition_levels": [{"charges": "+1/0", "above_valence_band_eV": 0.42, "below_conduction_band_eV": 0.1}], "formation_energy_with_fermi_level_at_valence_band_top_eV": {"+1": 0.36, "0": 0.78, "-1": 1.38, "-2": 2.04, "-3": 2.69}, "formation_energy_with_fermi_level_in_mid_gap_eV": 0.62, "growth_for_these_energies": {"favours_the_defect": "most", "chemical_potentials_from_elements_at_0_K_eV": {"Te": 0.0, "Bi": -0.71}, "in_equilibrium_with": ["elemental Te", "solid Sb₂Te₃ from the Materials Project"]}, "opposite_growth": {"chemical_potentials_from_elements_at_0_K_eV": {"Te": -0.22, "Bi": -0.34}, "in_equilibrium_with": ["elemental Sb", "solid Bi₂Te₃ from the Materials Project"], "adds_to_formation_energy_eV": 0.59}, "unpaired_electrons": {"+1": 0, "0": 1}}, "ground_state": {"method": "r²SCAN+rVV10", "program": "our DFT code", "energy_above_hull_meV_per_atom": 0, "magnetic_order": "none"}, "notes_on_the_results": {"notes": ["Charges from +1 to −3 were calculated, in a supercell of 50 atoms whose images lie 11.4 Å apart. There, at one mean-value k-point, away from Γ, VASP relaxed 18 defect structures with PBEsol, and then, with r²SCAN+rVV10, the best at each charge that the defect held. A relaxation stops, often at its first step in the second functional, once it is predicted to gain under 4 meV more in the first or 8 meV in the second, and that gain is counted. One that runs out of steps may have up to 50 meV left. The size correction (after Kumagai and Oba) uses a static permittivity of 24 to 196 by axis, from our DFT code's perturbation theory with r²SCAN. That functional gives this crystal a direct gap of only 0.38 eV, so the permittivity is a rough one, from a coarse k-mesh that avoids the points of high symmetry.", "Aligned by the mean electrostatic potential, HSE06's valence-band top lies 0.12 eV below r²SCAN+rVV10's, and its conduction-band bottom 0.04 eV above r²SCAN+rVV10's, whose gap is 0.35 eV with the supercell's settings. These values leave out spin–orbit coupling, which narrows the ground state's gap by 0.29 eV. Unless it is said below, a deep level stays put while those edges move, so its depth changes by that edge's shift.", "No negative state was found to be stable in the gap (though the crossing (0/−1) lies only 0.09 eV inside the conduction band).", "At a charge of +1, it has 6 Te at 3.02 to 3.22 Å, where Bi had 6 Te at 3.07 to 3.21 Å. At a charge of 0, with one unpaired electron and 59% of the atoms' spin on two Te, it has 6 Te at 2.98 to 3.37 Å, where Bi had 6 Te at 3.07 to 3.21 Å.", "At a charge of −1 it or the atoms near it can rearrange, but the best such structure that was found misses being stable by 0.09 eV where it comes nearest: it has 6 Te at 2.96 to 3.56 Å, where Bi had 6 Te at 3.07 to 3.21 Å.", "At a charge of −1 the extra electrons spread widely from each of the search's usual starting structures that settled in PBEsol, whose conduction band lies too low. A DX centre isn't ruled out.", "At a charge of −2 and −3, where it isn't stable, the last carriers may be the band's own, which only so small a cell holds near the defect. Places off the site weren't searched at a charge of +1, and so small an ion may lie lower at one. Only the nearest neighbours are listed, so longer bonds may be left out."]}, "run_times": {"this_property": ["Our DFT code, r²SCAN single point, 2 runs (10 atoms): 8 s (36 k-points) and 26 s (135 k-points) on 4 vCPUs (AMD EPYC).", "Our DFT code, r²SCAN single point with band energies (10 atoms, 80 k-points, bands at 130 k-points): 25 s on 16 vCPUs (AMD EPYC).", "Our DFT code, r²SCAN single point with band energies, 3 runs (10 atoms): from 19 s (64 k-points, bands at 4 k-points) to 23 s (80 k-points, bands at 5 k-points) on 4 vCPUs (AMD EPYC), summing to 63 s.", "Our DFT code, HSE06 single point with band energies (10 atoms, 64 k-points, bands at 6 k-points): 6.8 min on 16 vCPUs (AMD EPYC).", "Our DFT code, r²SCAN DFPT permittivity and Born charges with their ground state (10 atoms, 25 k-points): 2.1 min on 16 vCPUs (AMD EPYC).", "Our DFT code, r²SCAN DFPT Γ-point phonons with their ground state (10 atoms, 25 k-points): 9.8 min on 16 vCPUs (AMD EPYC).", "pydefect, finite-size charge corrections, 19 runs: 2 to 5 s each on 4 vCPUs, summing to 49 s.", "Its runs, timed or not, include those on the perfect crystal, and any on an element, but not those behind its hull of competing phases."]}}